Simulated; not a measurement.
{"formula": "SrUO4", "space_group": "Pbcm", "property": "electric field gradients and quadrupole couplings", "method": {"name": "r²SCAN", "program": "dft", "known_error": "In our tests on 74 crystals, 83 quadrupole couplings of various elements lay typically 10% from the measured ones, and within 25% four times in five, though small ones can be far off."}, "notes": ["The gradients are for atoms at rest. Vzz is the tensor's principal value of largest size. A coupling is the size of eQVzz/h, for the isotope's tabulated quadrupole moment Q (Stone, IAEA, INDC(NDS)-0833, 2021). A site's number counts its element's sites in the structure's order. The gradients are calculated with harder PAW data than usual, which can change the gradients at elements other than U by about a tenth.", "Spin–orbit coupling is left out, which can move the gradients at and beside U. In our tests it moved some heavy elements' by next to nothing, and Bi's in Bi₂Se₃ by over half.", "The remaining notes are on the crystal's structure and ground state.", "A real form can lie above another if it is made at high pressure or temperature. DFT can also misrank two forms, as r²SCAN puts rutile above anatase, and hcp Co above bcc.", "Where empty 5f levels set the gap, that in r²SCAN can be far narrower than a hybrid functional's, and we haven't tested it against measurement.", "With spin–orbit coupling a gap in r²SCAN is usually too narrow, so it needn't be nearer the real one than the gap without."], "caution": "Some of these results are doubtful; see the notes after them.", "structure": {"cell": {"a": 5.515, "b": 7.978, "c": 8.148}, "sites": [["Sr", "4d", 0.4773, 0.1989, 0.25], ["U", "4a", 0, 0, 0], ["O", "4c", 0.1717, 0.25, 0], ["O", "4d", 0.1373, 0.5335, 0.25], ["O", "8e", 0.3009, 0.5808, 0.5798]], "relaxed_in": "r²SCAN", "starting_structure": "a calculated one from the Materials Project"}, "values": {"sites": {"Sr": {"Vzz_1e21_V_per_m2": -1.05, "asymmetry": 0.91, "isotope": "87Sr", "quadrupole_coupling_size_MHz": 7.77, "highest_NQR_line_MHz": 1.2}, "U": {"Vzz_1e21_V_per_m2": 53.0, "asymmetry": 0.41, "Vzz_axis": "towards a neighbouring O"}, "O1": {"Vzz_1e21_V_per_m2": -1.55, "asymmetry": 0.38, "isotope": "17O", "quadrupole_coupling_size_MHz": 0.959, "highest_NQR_line_MHz": 0.28}, "O2": {"Vzz_1e21_V_per_m2": -2.22, "asymmetry": 0.02, "isotope": "17O", "quadrupole_coupling_size_MHz": 1.37, "highest_NQR_line_MHz": 0.412}, "O3": {"Vzz_1e21_V_per_m2": 1.71, "asymmetry": 0.75, "isotope": "17O", "quadrupole_coupling_size_MHz": 1.06, "highest_NQR_line_MHz": 0.292}}}, "ground_state": {"method": "r²SCAN", "program": "dft", "energy_above_hull_meV_per_atom": 19, "magnetic_order": "none"}, "notes_on_the_results": {"notes": ["Where the asymmetry is near 1, Vzz's sign and axis say little.", "The remaining notes are on the crystal's structure and ground state.", "The crystal lies 19 meV per atom above another structure of this formula, one from the Materials Project in space group R-3m."]}, "run_times": {"this_property": ["r²SCAN single point with electric field gradients (24 atoms, 120 k-points, 800 eV cutoff): 41 s on 16 vCPUs (AMD EPYC)."]}}